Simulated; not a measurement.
{"material": "ScSn₂ on InP(110)", "family": "metallic compounds on III–V and II–VI semiconductors", "design": {"semiconductor": "InP", "face": "(110)", "contact": "ScSn2"}, "name": "ScSn₂ on InP(110)", "semiconductor": "InP", "semiconductor_face": "(110)", "contact": "ScSn2", "contact_structure": "relaxed from COD 2003934", "contact_space_group": "I4_1/amd", "spin": "none, so any magnetic order is left out", "terminating_element": null, "segregated_element": null, "method": "Periodic cells of alternating semiconductor and contact, each with two interfaces and its own orientation of the contact, which takes the strain. The learned potential PET-MAD chose each cell's endings and arrangement. Our DFT code then relaxed all but the semiconductor's middle in r²SCAN (PAW, 480 eV). A barrier joins r²SCAN's Fermi level to the bulk's HSE06 band edges through the electrostatic potential in that middle, with spin–orbit coupling in the valence edge. It and the interface energy are means of the cell's two interfaces. The interface energy is against the bulk semiconductor and the strained contact, whose strain energy is the learned potential's, at the chemical potentials given, which are in the middle of any range that is left free, and against the pure element for any added atoms. That with no reservoir has each cell at the potentials that favour it least, of those that the two crystals allow. A relaxation has settled once its forces are under 0.12 eV/Å and the next step promises under 0.03 eV, or once they are under 0.35 eV/Å and two steps have gained under 0.03 eV.", "check_against_measurements": {"summary": "This method failed its comparison with measurements on such contacts. Against 47 published barriers of cleanly laid contacts on III–V crystals, nearly all pure metals and two on an antimony-covered face, it was 0.30 eV off (root mean square), and 0.19 eV too low on average. The difference between two contacts on one crystal was 0.22 eV off, which is worse than the 0.17 eV of predicting none, though the difference between two semiconductors under one metal did beat that. These compounds, the ordered alloys and interface energies are unchecked. So these values are this method's, and aren't known to be a real contact's.", "properties": {}}, "notes": ["with one cell, the barrier is that of the arrangement found, and another search could give a different one", "every interface is clean and at 0 K; the search lets the outer 3 to 4 Å of each crystal mix, which for a reactive metal can take up most or all of the contact, as that may be only 11 Å thick", "the search is short and can miss the lowest arrangement, and the barriers have no image lowering or band bending", "the k-mesh is shifted to leave out the zone's centre, so states at a band's very edge aren't sampled; a negative barrier means that the Fermi level lies in the band, and its size is rough", "VASP supplied the band edges' small steps from the k-mesh to the true extrema, and the spin–orbit shift"], "caution": "Some of these results are doubtful; see the notes after them.", "electron_barrier_eV": 0.06, "hole_barrier_eV": 1.28, "hse06_band_gap_eV": 1.34, "interface_energy_J_per_m2": 0.28, "interface_energy_with_no_reservoir_J_per_m2": 0.92, "values_are": "means over the cells", "cells_without_a_result": 0, "barrier_standard_error_eV": 0.14, "barrier_standard_error_is": "from the 0.14 eV by which such a contact's cells usually scatter", "chemical_potentials_against_the_elements_eV": {"In": -0.38, "P": -0.38, "Sc": -0.85, "Sn": -0.43}, "cells": [{"contact_face": "(001)", "contact_strains_percent": [4.5, -1.5], "area_angstrom2": 73.9, "formula": "In34P36Sc18Sn24", "electron_barrier_eV": 0.06, "hole_barrier_eV": 1.28, "interface_energy_J_per_m2": 0.28, "rough_electron_barriers_at_the_semiconductors_upper_and_lower_faces_from_the_field_in_its_middle_eV": [-0.03, 0.15], "k_mesh": [4, 2, 1], "largest_force_eV_per_angstrom": 0.053, "relaxation_settled": true, "thickest_mixed_layer_angstrom": 0.1, "contact_atoms": 42, "contact_atoms_over_3.6_angstrom_from_the_semiconductors": 26, "structure_from_the_learned_potential": {"lattice_angstrom": [[0.0, 5.904, 0.0], [-12.523, 0.0, 0.0], [0.8, -1.35, 37.703]], "species": ["Sn", "Sn", "Sn", "Sn", "Sn", "Sn", "Sn", "Sn", "Sc", "Sc", "Sc", "Sc", "Sc", "In", "In", "P", "P", "P", "In", "P", "P", "In", "In", "In", "P", "P", "In", "P", "P", "In", "In", "In", "In", "In", "P", "P", "P", "In", "In", "In", "P", "P", "P", "In", "In", "In", "P", "P", "P", "In", "In", "In", "P", "P", "P", "In", "In", "In", "P", "P", "P", "In", "In", "In", "P", "P", "P", "P", "P", "P", "In", "In", "In", "In", "In", "In", "P", "P", "P", "P", "P", "P", "Sc", "In", "Sc", "Sc", "Sc", "Sc", "Sn", "Sn", "Sn", "Sn", "Sn", "Sn", "Sn", "Sn", "Sc", "Sc", "Sc", "Sc", "Sn", "Sn", "Sn", "Sn", "Sn", "Sn", "Sn", "Sn", "Sc", "Sc", "Sc", "Sc"], "cartesian_positions_angstrom": [[-5.022, 1.218, -15.711], [-5.102, 4.112, -15.656], [-11.497, 1.182, -15.65], [-11.529, 4.117, -15.619], [-8.437, 4.195, -15.572], [-8.408, 1.288, -15.526], [-1.982, 1.239, -15.484], [-2.024, 4.235, -15.071], [-6.52, 5.748, -13.73], [-10.203, 5.718, -13.427], [-4.013, 2.611, -13.238], [-0.123, 2.553, -13.158], [-8.154, 2.838, -12.878], [-0.379, 5.461, -11.956], [-3.993, 5.462, -11.866], [-10.32, 1.917, -11.804], [-6.155, 1.672, -11.688], [-2.129, 1.579, -11.654], [-8.148, 5.721, -11.294], [-0.058, 4.48, -9.491], [-4.114, 4.469, -9.432], [-10.495, 3.0, -9.442], [-2.08, 2.891, -9.407], [-6.166, 2.96, -9.379], [-8.316, 4.39, -9.187], [-10.467, 1.497, -7.358], [-0.012, 5.877, -7.326], [-6.223, 1.473, -7.316], [-2.078, 1.466, -7.302], [-4.146, 5.888, -7.299], [-8.353, 0.086, -7.211], [-10.436, 2.952, -5.218], [-6.262, 2.952, -5.218], [-2.087, 2.952, -5.218], [0.0, 4.428, -5.218], [-8.349, 4.428, -5.218], [-4.174, 4.428, -5.218], [-8.349, 0.0, -3.131], [-4.174, 0.0, -3.131], [0.0, 0.0, -3.131], [-10.436, 1.476, -3.131], [-6.262, 1.476, -3.131], [-2.087, 1.476, -3.131], [-6.262, 2.952, -1.044], [-2.087, 2.952, -1.044], [-10.436, 2.952, -1.044], [-8.349, 4.428, -1.044], [-4.174, 4.428, -1.044], [0.0, 4.428, -1.044], [-4.174, 0.0, 1.044], [0.0, 0.0, 1.044], [-8.349, 0.0, 1.044], [-6.262, 1.476, 1.044], [-2.087, 1.476, 1.044], [-10.436, 1.476, 1.044], [-2.087, 2.952, 3.131], [-10.436, 2.952, 3.131], [-6.262, 2.952, 3.131], [-4.174, 4.428, 3.131], [0.0, 4.428, 3.131], [-8.349, 4.428, 3.131], [0.0, 0.0, 5.218], [-8.349, 0.0, 5.218], [-4.174, 0.0, 5.218], [-2.087, 1.476, 5.218], [-10.436, 1.476, 5.218], [-6.262, 1.476, 5.218], [-8.352, 4.381, 7.224], [-4.159, 4.324, 7.226], [-0.037, 4.431, 7.3], [-6.267, 2.91, 7.328], [-10.487, 2.946, 7.36], [-2.065, 2.872, 7.385], [-8.372, 0.198, 9.057], [-4.1, 5.841, 9.193], [-12.52, 0.045, 9.323], [-6.145, 1.514, 9.533], [-10.472, 1.567, 9.598], [-2.186, 1.584, 9.666], [-8.78, 4.569, 11.016], [-0.086, 4.327, 11.332], [-4.21, 4.986, 11.588], [-4.433, 2.408, 11.797], [-7.389, 2.681, 11.923], [-1.844, 0.095, 11.91], [-6.697, 5.721, 11.96], [-10.577, 2.928, 11.921], [-10.638, 5.854, 12.234], [-12.309, 1.489, 14.147], [-2.829, 1.626, 14.283], [-8.986, 1.404, 14.291], [-12.342, 4.408, 14.421], [-5.831, 1.319, 14.496], [-2.882, 4.532, 14.473], [-6.034, 4.254, 14.491], [-9.132, 4.344, 14.477], [-10.696, 5.882, 16.731], [-7.553, 2.768, 16.698], [-4.355, 5.776, 16.847], [-1.24, 2.775, 16.66], [-10.692, 2.9, 17.177], [-7.513, 5.737, 17.274], [-4.365, 2.828, 17.333], [-1.274, 5.747, 17.234], [-9.142, 4.301, 19.236], [-5.95, 1.348, 19.299], [-2.798, 4.305, 19.34], [-12.226, 1.359, 19.284], [-12.287, 4.293, 19.788], [-9.076, 1.36, 19.773], [-6.01, 4.302, 19.891], [-2.752, 1.368, 19.818]]}, "structure_relaxed_in_r2scan": {"lattice_angstrom": [[0.0, 5.904, 0.0], [-12.523, 0.0, 0.0], [0.783, -1.35, 37.697]], "species": ["Sn", "Sn", "Sn", "Sn", "Sn", "Sn", "Sn", "Sn", "Sc", "Sc", "Sc", "Sc", "Sc", "In", "In", "P", "P", "P", "In", "P", "P", "In", "In", "In", "P", "P", "In", "P", "P", "In", "In", "In", "In", "In", "P", "P", "P", "In", "In", "In", "P", "P", "P", "In", "In", "In", "P", "P", "P", "In", "In", "In", "P", "P", "P", "In", "In", "In", "P", "P", "P", "In", "In", "In", "P", "P", "P", "P", "P", "P", "In", "In", "In", "In", "In", "In", "P", "P", "P", "P", "P", "P", "Sc", "In", "Sc", "Sc", "Sc", "Sc", "Sn", "Sn", "Sn", "Sn", "Sn", "Sn", "Sn", "Sn", "Sc", "Sc", "Sc", "Sc", "Sn", "Sn", "Sn", "Sn", "Sn", "Sn", "Sn", "Sn", "Sc", "Sc", "Sc", "Sc"], "cartesian_positions_angstrom": [[-5.043, 1.265, -15.699], [-5.092, 4.159, -15.638], [-11.525, 1.208, -15.653], [-11.515, 4.132, -15.61], [-8.438, 4.213, -15.557], [-8.419, 1.317, -15.508], [-2.0, 1.272, -15.435], [-2.019, 4.262, -15.269], [-6.516, 5.772, -13.732], [-10.24, 5.692, -13.456], [-3.918, 2.635, -13.295], [-0.143, 2.593, -13.206], [-8.164, 2.847, -12.864], [-0.386, 5.465, -11.89], [-4.006, 5.506, -11.85], [-10.335, 1.861, -11.787], [-6.147, 1.671, -11.704], [-2.096, 1.601, -11.633], [-8.216, 5.778, -11.324], [-0.064, 4.465, -9.459], [-4.119, 4.467, -9.432], [-10.503, 2.982, -9.448], [-2.093, 2.88, -9.392], [-6.168, 2.958, -9.408], [-8.328, 4.388, -9.245], [-10.458, 1.49, -7.343], [-0.009, 5.878, -7.332], [-6.235, 1.476, -7.317], [-2.086, 1.454, -7.281], [-4.16, 5.879, -7.318], [-8.348, 0.056, -7.246], [-10.436, 2.952, -5.218], [-6.262, 2.952, -5.218], [-2.087, 2.952, -5.218], [0.0, 4.428, -5.218], [-8.349, 4.428, -5.218], [-4.174, 4.428, -5.218], [-8.349, 0.0, -3.131], [-4.174, 0.0, -3.131], [0.0, 0.0, -3.131], [-10.436, 1.476, -3.131], [-6.262, 1.476, -3.131], [-2.087, 1.476, -3.131], [-6.262, 2.952, -1.044], [-2.087, 2.952, -1.044], [-10.436, 2.952, -1.044], [-8.349, 4.428, -1.044], [-4.174, 4.428, -1.044], [0.0, 4.428, -1.044], [-4.174, 0.0, 1.044], [0.0, 0.0, 1.044], [-8.349, 0.0, 1.044], [-6.262, 1.476, 1.044], [-2.087, 1.476, 1.044], [-10.436, 1.476, 1.044], [-2.087, 2.952, 3.131], [-10.436, 2.952, 3.131], [-6.262, 2.952, 3.131], [-4.174, 4.428, 3.131], [0.0, 4.428, 3.131], [-8.349, 4.428, 3.131], [0.0, 0.0, 5.218], [-8.349, 0.0, 5.218], [-4.174, 0.0, 5.218], [-2.087, 1.476, 5.218], [-10.436, 1.476, 5.218], [-6.262, 1.476, 5.218], [-8.347, 4.368, 7.208], [-4.146, 4.337, 7.234], [-0.033, 4.442, 7.298], [-6.25, 2.91, 7.357], [-10.486, 2.953, 7.361], [-2.055, 2.877, 7.396], [-8.383, 0.148, 9.077], [-4.065, 5.863, 9.218], [-12.509, 0.056, 9.334], [-6.164, 1.487, 9.528], [-10.456, 1.57, 9.545], [-2.149, 1.615, 9.659], [-8.761, 4.55, 11.066], [-0.072, 4.349, 11.376], [-4.161, 5.012, 11.612], [-4.414, 2.432, 11.91], [-7.373, 2.65, 11.953], [-1.836, 0.133, 11.925], [-6.641, 5.715, 11.915], [-10.611, 2.894, 11.898], [-10.586, 5.79, 12.405], [-12.348, 1.48, 14.176], [-2.843, 1.548, 14.359], [-8.971, 1.383, 14.343], [-12.364, 4.377, 14.385], [-5.849, 1.267, 14.47], [-2.858, 4.458, 14.482], [-5.947, 4.218, 14.458], [-9.115, 4.292, 14.487], [-10.738, 5.895, 16.627], [-7.525, 2.77, 16.64], [-4.353, 5.817, 16.755], [-1.258, 2.797, 16.653], [-10.697, 2.906, 17.145], [-7.52, 5.746, 17.234], [-4.38, 2.857, 17.354], [-1.276, 5.766, 17.216], [-9.16, 4.33, 19.179], [-5.986, 1.358, 19.248], [-2.812, 4.348, 19.316], [-12.236, 1.378, 19.209], [-12.286, 4.319, 19.813], [-9.123, 1.386, 19.797], [-6.056, 4.314, 19.931], [-2.732, 1.402, 19.868]]}}], "notes_on_the_results": {"notes": ["at electron barriers under 0.09 eV the Fermi level is inside r²SCAN's own conduction band, whose electrons may hold the barrier up", "the search could add or remove atoms at the chemical potentials given, as if from a reservoir, and the interface energy includes what that gained; had the two crystals been their only source, with pure elements left over, the same cells would give 0.92 J/m², or less if those elements reacted in turn"]}, "run_times": ["structure search with the learned potential PET-MAD (112 atoms): 1,070 s on 16 vCPUs (AMD EPYC).", "r²SCAN relaxation in our DFT code (112 atoms): 116 s on 16 vCPUs (AMD EPYC).", "r²SCAN single point in our DFT code (112 atoms): 540 s on 16 vCPUs (AMD EPYC)."]}